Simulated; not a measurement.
{"formula": "NiRu3Ga4", "space_group": "Pmmm", "property": "optical response and colour of a metal", "method": {"name": "r²SCAN", "program": "dft", "known_error": "In our tests on 21 metals, its reflectance near 633 nm missed the measured one by 4 percentage points in the median, but by 19 to 28 in copper, TiN and AuAl₂, and in an earlier test by 38 in VN."}, "notes": ["The spectrum is that of independent particles, without local fields or spin–orbit coupling. The free electrons' damping isn't calculated, but taken as 0.1 eV. The transitions between bands are smeared by 0.1 eV, and their lifetimes, which would smooth peaks and dips, are left out.", "A reflectance is a flat surface's at normal incidence, and the colour is that of its mirror reflection in daylight. They and ε are means over polarisations. The film is free-standing and has that mean ε, and the sunlight is AM1.5G. The sphere is far smaller than the wavelength, and a value for a range is a mean over photon energy.", "The lowest plasmon is taken as the first energy at which ε₁ rises through zero with an ε₂ under 2, or under 5 if that zero is sharp. The strongest peak of energy loss can lie far higher. Over 8 eV ε₁ often grazes zero, so the plasmon can be many eV wide, and another zero could have counted. Its energy hasn't been tested against measurement."], "structure": {"cell": {"a": 3.043, "b": 4.147, "c": 8.336}, "sites": [["Ni", "1a", 0, 0, 0], ["Ru", "1c", 0, 0, 0.5], ["Ru", "2r", 0, 0.5, 0.238], ["Ga", "1f", 0.5, 0.5, 0], ["Ga", "1h", 0.5, 0.5, 0.5], ["Ga", "2s", 0.5, 0, 0.2491]], "relaxed_in": "r²SCAN", "starting_structure": "a calculated one from the Alexandria database"}, "values": {"unscreened_plasma_energy_of_free_electrons_eV": 5.07, "least_unscreened_plasma_energy_over_polarisations_eV": 4.62, "polarisation_of_plasmon_and_onset": "along b", "lowest_plasmon_eV": 19.81, "interband_onset_eV": null, "reflectance_percent": {"450 nm": 45, "550 nm": 47, "633 nm": 46, "650 nm": 47}, "permittivity_at_633_nm": {"ε1": 2.1, "ε2": 15}, "interband_ε2": {"0.5 eV": 48, "0.75 eV": 30, "1 eV": 19, "1.25 eV": 13, "1.5 eV": 15, "2 eV": 15, "3 eV": 11, "5 eV": 5.9}, "colour_CIELAB": {"L*": 74, "a*": -2, "b*": 2, "C*": 3}, "sunlight_absorbed_by_an_opaque_piece_percent": 45, "daylight_through_a_10_nm_film_percent": 29, "width_of_hyperbolic_range_eV": 0.0, "absorption_of_a_small_sphere_in_water_um2_per_um3": {"400 to 700 nm": 17, "700 to 1350 nm": 8.0}, "mean_interband_ε2_from_800_to_2500_nm": 23}, "ground_state": {"method": "r²SCAN", "program": "dft", "energy_above_hull_meV_per_atom": 3, "magnetic_order": "none"}, "notes_on_the_results": {"notes": ["The free electrons' plasma energy is 5.07 eV (5.0 along a, 5.5 along b and 4.6 along c). The plasmon is given for light polarised along b, where the crystal conducts best. That polarisation's ε₁ first rises through zero at 1.59 eV, but with an ε₂ of 13 that is too damped to count as a plasmon. The lowest zero that is sharp, or has little loss, is the plasmon at 19.81 eV.", "Up to 8 eV, the mean ε₂ of the transitions between bands has a local peak of 12 at 7.4 eV. For light polarised along b, the ε₂ of the transitions between bands is already over 1 at 0.3 eV, the lowest energy that is looked at, so no onset is given. A clear window, in which it stays under 1 just above the plasmon, is looked for only where the plasmon lies under 5 eV.", "At 633 nm, depending on the polarisation, it reflects 52% along a, 43% along b and 45% along c, a contrast of 9 points.", "Between 0.5 and 5 eV, a small sphere of it in water absorbs with its most prominent peak at 4.60 eV, where its cross-section for each volume is 46 μm² per μm³ and ε is 1.1 + 7.2i for the polarisation that absorbs most. The sphere's plasmon needs ε₁ near −3.5 and a small ε₂.", "From 2.50 eV to 2.82 eV, ε₁ is negative for one polarisation and positive for another, and that is the widest of several such stretches. But to count as hyperbolic it has to be larger in size than ε₂ in both, and no such range is 0.05 eV wide. Within that stretch it comes nearest at 2.68 eV, where ε is −0.77 + 14i along a, 1.3 + 14i along b and 1.4 + 11i along c."]}, "run_times": {"this_property": ["r²SCAN single point with independent-particle optics (8 atoms, 560 k-points, 280-point k-mesh for the optics, 114 bands, k·p interpolation between the k-points): 1.9 min on 4 vCPUs (AMD EPYC)."]}}